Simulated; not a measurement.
{"formula": "La2ZrN2Te2", "space_group": "I4/mmm", "property": "orbital make-up of the electronic states", "method": {"name": "r²SCAN, with Löwdin's projections of the states", "program": "our DFT code", "known_error": "In our tests on 61 crystals, our DFT code and VASP agreed within 0.05 eV on a centre and 1 point on a share nine times in ten, but another choice of orbitals often changes a share by 10 to 60% of itself, and typically moves a centre by 0.1 eV, or by 0.3 for an early metal's d and 0.7 for a metal's p."}, "notes": ["Our DFT code projects the states on free atoms' orbitals, made orthogonal by Löwdin's method, and our own script averages over energy, so counts and shares are approximate.", "A shell's centre is the mean energy of the middle 80% of its filled states, over all its element's atoms, and its marks are the means around their 10% and 90% points. Its count includes its share of the bonds, so a formally empty shell has one too.", "What a shell has below the lowest energy that is counted, as in the 2s bands of N, O and F, is left out, so its count can be short.", "Energies are from the valence-band top, and states are counted down to −12 eV, or −17 for Te 5s. A shell may have gaps between its marks, so its centre is a mean and needn't be a level. Weight in a distant band can pull a mark far out, and the centre too.", "The shares of the highest filled and the lowest empty state are means over any states that are degenerate with them. Those within 0.3 eV can differ, since a flatter band nearby can outweigh that state.", "The rest of the states lies in shells that aren't named, such as most elements' outer s, or in no orbital, as between the atoms. Most metals' empty p shells aren't projected on, so their neighbours' counts and shares take in part of that weight.", "The d shell of La is wide enough to take in part of the neighbours' states, so its weight in the filled states can be too high.", "The f shell of La is empty in the free atom, so its count is mixed in from other states, and its weight in the filled states depends much on the projection.", "r²SCAN puts the empty f levels of La too low, so their share of the lowest empty states can be too high.", "These states are calculated without spin–orbit coupling, which would split Te 5p.", "The remaining notes are on the crystal's structure and ground state.", "With spin–orbit coupling a gap in r²SCAN is usually too narrow, so it needn't be nearer the real one than the gap without."], "caution": "The crystal's structure or ground state is in some doubt; see the notes after the results.", "structure": {"cell": {"a": 4.347, "c": 17.021}, "sites": [["La", "4e", 0, 0, 0.3983], ["Zr", "2a", 0, 0, 0], ["N", "4c", 0, 0.5, 0], ["Te", "4e", 0, 0, 0.1768]], "relaxed_in": "r²SCAN", "starting_structure": "a calculated one from the Alexandria database"}, "values": {"filled_shells": {"La 5d": {"electrons_per_atom": 1.6, "centre_eV": -2.77, "lower_mark_eV": -6.9, "upper_mark_eV": -1.5}, "La 4f": {"electrons_per_atom": 0.2, "centre_eV": -1.75, "lower_mark_eV": -3.5, "upper_mark_eV": -0.7}, "Zr 4d": {"electrons_per_atom": 2.2, "centre_eV": -3.16, "lower_mark_eV": -4.6, "upper_mark_eV": -1.6}, "N 2p": {"electrons_per_atom": 4.1, "centre_eV": -2.61, "lower_mark_eV": -4.0, "upper_mark_eV": -1.0}, "Te 5s": {"electrons_per_atom": 1.7, "centre_eV": -10.62, "lower_mark_eV": -11.0, "upper_mark_eV": -9.3}, "Te 5p": {"electrons_per_atom": 4.5, "centre_eV": -2.19, "lower_mark_eV": -3.7, "upper_mark_eV": -0.9}}, "shares_within_0.3_eV_of_the_valence_band_top_percent": {"Te 5p": 51, "N 2p": 38, "Zr 4d": 3, "La 4f": 3, "La 5d": 1, "the rest": 3}, "shares_within_0.3_eV_of_the_conduction_band_bottom_percent": {"Zr 4d": 57, "La 5d": 29, "La 4f": 8, "N 2p": 5, "the rest": 1}, "shares_of_the_highest_filled_state_percent": {"Te 5p": 50, "N 2p": 46, "La 4f": 1, "La 5d": 1, "the rest": 3}, "shares_of_the_lowest_empty_state_percent": {"Zr 4d": 62, "La 5d": 31, "La 4f": 7, "the rest": 1}}, "ground_state": {"method": "r²SCAN", "program": "our DFT code", "energy_above_hull_meV_per_atom": 75, "magnetic_order": "none"}, "notes_on_the_results": {"notes": ["The remaining notes are on the crystal's structure and ground state.", "Without spin–orbit coupling, a narrow gap in r²SCAN of a compound of Sb, Te, Hg or Tl can be too wide as well as too narrow."]}, "run_times": {"this_property": ["Our DFT code, r²SCAN single point with density of states (7 atoms, 7×7×7 k-mesh, 13×13×13 k-mesh for the density of states): 12 s on 16 vCPUs (AMD EPYC)."]}}